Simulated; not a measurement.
{"series": "Ions by the loss of H from SnH2(OMe)ₙ, in the gas", "what_changes": "the number of OMe ligands, n", "about": "These values are gathered from the members' own records, and the series may have further members that aren't given here. A pair of members is compared in the methods that have both. The methods disagree on it if two put it in opposite orders, each by more than any stated margin, and it's otherwise too close to tell if one is within that margin. Signs are counted likewise. A percentage is null where the mean size is within the margin. Agreement between methods doesn't show that they're right.", "quantities": [{"quantity": "the threshold at 0 K of dissociative attachment, with the electron on what is lost, in eV", "methods_and_checks": ["A threshold is the least energy that an electron has to bring for the parts at rest, with no barrier or resonance calculated, and a negative one means that the step gives out energy. Single points in PySCF, in a triple-zeta basis with diffuse functions (quadruple zeta for CCSD(T)), on ωB97X-D3(BJ) structures, with a shared spin–orbit shift and, unless the value is vertical, zero-point energy. A member may never have been made. Each ion has the lowest form that any start reached. Other isomers weren't searched for, and may lie lower. Thresholds of attachment aren't checked against measurements."], "members": [{"member": "e⁻ + SnH2 → SnH + H⁻", "ωB97M-V": 1.82, "PBE0-D3(BJ)": 1.91, "r²SCAN-D4": 1.84, "B2GP-PLYP-D3(BJ)": 1.99, "CCSD(T)": 1.86}, {"member": "e⁻ + SnH2(OMe) → SnH(OMe) + H⁻", "ωB97M-V": 0.73, "PBE0-D3(BJ)": 0.9, "r²SCAN-D4": 0.91, "B2GP-PLYP-D3(BJ)": 0.85, "CCSD(T)": 0.73}, {"member": "e⁻ + SnH2(OMe)2 → SnH(OMe)2 + H⁻", "ωB97M-V": 2.31, "PBE0-D3(BJ)": 2.34, "r²SCAN-D4": 2.21, "B2GP-PLYP-D3(BJ)": 2.48, "CCSD(T)": 2.4}], "agreement": {"margin": 0.05, "all methods": {"on_each_member's_sign": {"agree": 3, "disagree": 0}, "on_each_pair's_order": {"agree": 3, "disagree": 0}}, "PBE0-D3(BJ) against ωB97M-V": {"on_each_member's_sign": {"agree": 3, "disagree": 0}, "on_each_pair's_order": {"agree": 3, "disagree": 0}, "mean_difference": 0.0967, "mean_absolute_difference_as_percent_of_the_mean_size": 6.0, "mean_absolute_difference_in_changes_between_members_as_percent_of_their_mean_size": 8.9}, "r²SCAN-D4 against ωB97M-V": {"on_each_member's_sign": {"agree": 3, "disagree": 0}, "on_each_pair's_order": {"agree": 3, "disagree": 0}, "mean_difference": 0.0333, "mean_absolute_difference_as_percent_of_the_mean_size": 6.2, "mean_absolute_difference_in_changes_between_members_as_percent_of_their_mean_size": 17.7}, "B2GP-PLYP-D3(BJ) against ωB97M-V": {"on_each_member's_sign": {"agree": 3, "disagree": 0}, "on_each_pair's_order": {"agree": 3, "disagree": 0}, "mean_difference": 0.153, "mean_absolute_difference_as_percent_of_the_mean_size": 9.5, "mean_absolute_difference_in_changes_between_members_as_percent_of_their_mean_size": 3.2}, "CCSD(T) against ωB97M-V": {"on_each_member's_sign": {"agree": 3, "disagree": 0}, "on_each_pair's_order": {"agree": 3, "disagree": 0}, "mean_difference": 0.0433, "mean_absolute_difference_as_percent_of_the_mean_size": 2.7, "mean_absolute_difference_in_changes_between_members_as_percent_of_their_mean_size": 5.7}}}, {"quantity": "the threshold at 0 K of dissociative ionisation, in eV", "methods_and_checks": ["A threshold is the least energy that an electron has to bring for the parts at rest, with no barrier or resonance calculated, and a negative one means that the step gives out energy. Single points in PySCF, in a triple-zeta basis with diffuse functions (quadruple zeta for CCSD(T)), on ωB97X-D3(BJ) structures, with a shared spin–orbit shift and, unless the value is vertical, zero-point energy. A member may never have been made. Each ion has the lowest form that any start reached. Other isomers weren't searched for, and may lie lower. The check that follows covers only the members that are marked as within it. On 16 measured thresholds of dissociative ionisation (of halomethanes, three hydrides and three carbonyls), ωB97M-V is off by a mean of 0.25 eV (2.1%), which passes the limit of 3% that was set beforehand, as do its trends."], "members": [{"member": "e⁻ + SnH2 → SnH⁺ + H + 2 e⁻", "ωB97M-V": 9.85, "PBE0-D3(BJ)": 9.85, "r²SCAN-D4": 9.99, "B2GP-PLYP-D3(BJ)": 9.76, "CCSD(T)": 9.89}, {"member": "e⁻ + SnH2(OMe) → SnH(OMe)⁺ + H + 2 e⁻", "ωB97M-V": 10.08, "PBE0-D3(BJ)": 9.95, "r²SCAN-D4": 9.98, "B2GP-PLYP-D3(BJ)": 9.9, "CCSD(T)": 10.09}, {"member": "e⁻ + SnH2(OMe)2 → SnH(OMe)2⁺ + H + 2 e⁻", "ωB97M-V": 10.43, "PBE0-D3(BJ)": 10.3, "r²SCAN-D4": 10.32, "B2GP-PLYP-D3(BJ)": 10.27, "CCSD(T)": 10.42}], "agreement": {"margin": 0.05, "all methods": {"on_each_member's_sign": {"agree": 3, "disagree": 0}, "on_each_pair's_order": {"agree": 2, "disagree": 0, "too_close_to_tell": 1}}, "PBE0-D3(BJ) against ωB97M-V": {"on_each_member's_sign": {"agree": 3, "disagree": 0}, "on_each_pair's_order": {"agree": 3, "disagree": 0}, "mean_difference": -0.0867, "mean_absolute_difference_as_percent_of_the_mean_size": 0.9, "mean_absolute_difference_in_changes_between_members_as_percent_of_their_mean_size": 22.4}, "r²SCAN-D4 against ωB97M-V": {"on_each_member's_sign": {"agree": 3, "disagree": 0}, "on_each_pair's_order": {"agree": 2, "disagree": 0, "too_close_to_tell": 1}, "mean_difference": -0.0233, "mean_absolute_difference_as_percent_of_the_mean_size": 1.2, "mean_absolute_difference_in_changes_between_members_as_percent_of_their_mean_size": 43.1}, "B2GP-PLYP-D3(BJ) against ωB97M-V": {"on_each_member's_sign": {"agree": 3, "disagree": 0}, "on_each_pair's_order": {"agree": 3, "disagree": 0}, "mean_difference": -0.143, "mean_absolute_difference_as_percent_of_the_mean_size": 1.4, "mean_absolute_difference_in_changes_between_members_as_percent_of_their_mean_size": 15.5}, "CCSD(T) against ωB97M-V": {"on_each_member's_sign": {"agree": 3, "disagree": 0}, "on_each_pair's_order": {"agree": 3, "disagree": 0}, "mean_difference": 0.0133, "mean_absolute_difference_as_percent_of_the_mean_size": 0.2, "mean_absolute_difference_in_changes_between_members_as_percent_of_their_mean_size": 8.6}}}, {"quantity": "the threshold at 0 K of dissociative attachment, with the electron on what remains, in eV", "methods_and_checks": ["A threshold is the least energy that an electron has to bring for the parts at rest, with no barrier or resonance calculated, and a negative one means that the step gives out energy. Single points in PySCF, in a triple-zeta basis with diffuse functions (quadruple zeta for CCSD(T)), on ωB97X-D3(BJ) structures, with a shared spin–orbit shift and, unless the value is vertical, zero-point energy. A member may never have been made. Each ion has the lowest form that any start reached. Other isomers weren't searched for, and may lie lower. Thresholds of attachment aren't checked against measurements."], "members": [{"member": "e⁻ + SnH2 → SnH⁻ + H", "ωB97M-V": 1.5, "PBE0-D3(BJ)": 1.28, "r²SCAN-D4": 1.2, "B2GP-PLYP-D3(BJ)": 1.41, "CCSD(T)": 1.41}, {"member": "e⁻ + SnH2(OMe) → SnH(OMe)⁻ + H", "ωB97M-V": 0.6, "PBE0-D3(BJ)": 0.53, "r²SCAN-D4": 0.56, "B2GP-PLYP-D3(BJ)": 0.52, "CCSD(T)": 0.55}, {"member": "e⁻ + SnH2(OMe)2 → SnH(OMe)2⁻ + H", "ωB97M-V": 0.49, "PBE0-D3(BJ)": 0.45, "r²SCAN-D4": 0.45, "B2GP-PLYP-D3(BJ)": 0.44, "CCSD(T)": 0.52}], "agreement": {"margin": 0.05, "all methods": {"on_each_member's_sign": {"agree": 3, "disagree": 0}, "on_each_pair's_order": {"agree": 2, "disagree": 0, "too_close_to_tell": 1}}, "PBE0-D3(BJ) against ωB97M-V": {"on_each_member's_sign": {"agree": 3, "disagree": 0}, "on_each_pair's_order": {"agree": 3, "disagree": 0}, "mean_difference": -0.11, "mean_absolute_difference_as_percent_of_the_mean_size": 12.7, "mean_absolute_difference_in_changes_between_members_as_percent_of_their_mean_size": 17.8}, "r²SCAN-D4 against ωB97M-V": {"on_each_member's_sign": {"agree": 3, "disagree": 0}, "on_each_pair's_order": {"agree": 3, "disagree": 0}, "mean_difference": -0.127, "mean_absolute_difference_as_percent_of_the_mean_size": 14.7, "mean_absolute_difference_in_changes_between_members_as_percent_of_their_mean_size": 25.7}, "B2GP-PLYP-D3(BJ) against ωB97M-V": {"on_each_member's_sign": {"agree": 3, "disagree": 0}, "on_each_pair's_order": {"agree": 3, "disagree": 0}, "mean_difference": -0.0733, "mean_absolute_difference_as_percent_of_the_mean_size": 8.5, "mean_absolute_difference_in_changes_between_members_as_percent_of_their_mean_size": 4.0}, "CCSD(T) against ωB97M-V": {"on_each_member's_sign": {"agree": 3, "disagree": 0}, "on_each_pair's_order": {"agree": 2, "disagree": 0, "too_close_to_tell": 1}, "mean_difference": -0.0367, "mean_absolute_difference_as_percent_of_the_mean_size": 6.6, "mean_absolute_difference_in_changes_between_members_as_percent_of_their_mean_size": 11.9}}}]}